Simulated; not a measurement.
{"formula": "Ba8Bi4O17", "space_group": "P1", "property": "elastic stiffness", "method": {"name": "r²SCAN, from the stresses under strains of about 1% with the atoms relaxed, at 0 K", "program": "dft", "known_error": "In our tests of r²SCAN on semiconductors and insulators without moments, the bulk modulus was typically 6% from the measured one (167 crystals), and the shear modulus 4%, mostly too high (57)."}, "notes": ["The constants are the independent ones, in Voigt's notation, with x along a and y in the plane of a and b.", "The first three moduli are a polycrystal's, as Hill's means of Reuss's and Voigt's bounds, and they give the sound speeds and the Debye temperature. The hydrostatic bulk modulus is a single crystal's, in the limit of zero pressure. The minimum conductivity is Cahill's estimate of what vibrations alone would carry in the same solid fully disordered, at high temperature, and isn't the crystal's.", "An elastically stable crystal can still have unstable vibrations.", "The values leave out spin–orbit coupling.", "The remaining notes are on the crystal's structure and ground state.", "The gap in r²SCAN is typically 20 to 30% too narrow, by our tests."], "values": {"bulk_modulus_GPa": 78.7, "shear_modulus_GPa": 32.5, "young_modulus_GPa": 85.7, "poisson_ratio": 0.32, "elastically_stable": true, "elastic_constants_GPa": {"C11": 147, "C12": 73.3, "C13": 52.5, "C22": 138, "C23": 46.8, "C33": 99.7, "C44": 30.7, "C55": 29.6, "C66": 35.2, "C14": -3.2, "C15": -0.6, "C16": -1.1, "C24": 2.7, "C25": 8.4, "C26": 0.3, "C34": 0.2, "C35": -3.9, "C36": -0.6, "C45": -2.5, "C46": 3.4, "C56": 0.6}, "density_g_per_cm3": 6.91, "hydrostatic_bulk_modulus_GPa": 76.4, "bulk_modulus_bounds_GPa": [76.4, 81.1], "shear_modulus_bounds_GPa": [31.7, 33.2], "universal_anisotropy_index": 0.3, "bulk_over_shear_modulus": 2.42, "young_moduli_along_x_y_z_GPa": [98.2, 91.9, 75.7], "linear_compressibilities_along_x_y_z_per_TPa": [2.52, 3.53, 7.05], "longitudinal_sound_speed_km_per_s": 4.2, "transverse_sound_speed_km_per_s": 2.17, "mean_sound_speed_km_per_s": 2.43, "debye_temperature_K": 274, "minimum_lattice_thermal_conductivity_W_per_m_K": 0.68}, "structure": {"cell": {"a": 6.281, "b": 6.312, "c": 14.055, "alpha": 102.6, "beta": 102.38, "gamma": 90.25}, "sites": [["Ba", "1a", 0, 0, 0], ["Ba", "1a", 0.0845, 0.6147, 0.1698], ["Ba", "1a", 0.1819, 0.2287, 0.321], ["Ba", "1a", 0.3598, 0.3812, 0.6905], ["Ba", "1a", 0.5073, 0.495, 0.0008], ["Ba", "1a", 0.6472, 0.7251, 0.3207], ["Ba", "1a", 0.7621, 0.3086, 0.4933], ["Ba", "1a", 0.8612, 0.9127, 0.6879], ["Bi", "1a", 0.2684, 0.805, 0.5044], ["Bi", "1a", 0.428, 0.9435, 0.8431], ["Bi", "1a", 0.5946, 0.1034, 0.1624], ["Bi", "1a", 0.9259, 0.4489, 0.8368], ["O", "1a", -0.0025, 0.5995, 0.4333], ["O", "1a", 0.0754, 0.0514, 0.5573], ["O", "1a", 0.0698, 0.5409, 0.987], ["O", "1a", 0.13, 0.6917, 0.8062], ["O", "1a", 0.1727, 0.2149, 0.8156], ["O", "1a", 0.3296, 0.9337, 0.1832], ["O", "1a", 0.4195, 0.3858, 0.1864], ["O", "1a", 0.4231, 0.7881, 0.6467], ["O", "1a", 0.4311, 0.0451, -0.0017], ["O", "1a", 0.4246, 0.0112, 0.4426], ["O", "1a", 0.4478, 0.5578, 0.4385], ["O", "1a", 0.6736, 0.6756, 0.8588], ["O", "1a", 0.7157, 0.1924, 0.8548], ["O", "1a", 0.7522, 0.8179, 0.1253], ["O", "1a", 0.7617, 0.1308, 0.3125], ["O", "1a", 0.783, 0.3551, 0.6841], ["O", "1a", 0.8417, 0.2823, 0.1337]], "relaxed_in": "r²SCAN", "starting_structure": "a calculated one from the Alexandria database"}, "ground_state": {"method": "r²SCAN", "program": "dft", "energy_above_hull_meV_per_atom": 12, "magnetic_order": "none"}, "run_times": {"this_property": ["r²SCAN relaxation in a fixed cell for the elastic constants, 13 runs (29 atoms, 50 k-points): from 73 s (4 steps) to 2.4 min (8 steps) on 16 vCPUs (AMD EPYC), summing to 26 min."]}}